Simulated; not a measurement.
{"formula": "InP0.889Sb0.111", "space_group": "F-43m", "property": "random alloy", "of": {"alloy": "InP1-xSbx", "x": 0.111}, "method": {"name": "r²SCAN+rVV10 on a special quasirandom cell of 90 atoms, at 0 K and without the entropy of mixing; the gap is HSE06's without spin–orbit coupling, self-consistent on one k-point, plus what a dense mesh adds in the end members, and with degenerate band edges averaged", "program": "The DFT code, and icet 4.0 for the arrangement", "known_error": "In our tests on 14 alloys of tetrahedral semiconductors, the gap (with spin–orbit coupling, where that was calculated) was on average 0.2 eV narrower than the measured one (mostly at low temperature); and outside the nitrides the bowing was on average 0.1 eV off, and usually too small."}, "notes": ["The distances are means over each shared site's 4 nearest atoms.", "Our list of phases has no other structure of this formula, so none was compared."], "structure": {"cell": {"a": 5.953}, "sites": [["In", "4a", 0, 0, 0], [{"P": 0.889, "Sb": 0.111}, "4c", 0.25, 0.25, 0.25]], "relaxed_in": "r²SCAN+rVV10", "starting_structure": "one between the relaxed InP and InSb, both begun in the structure of InP, which is a measured one from the Crystallography Open Database"}, "values": {"band_gap_eV": 1.15, "band_gap_with_spin_orbit_eV": 1.08, "gap_type": "direct", "valence_top_at": "Γ", "conduction_bottom_at": "Γ", "bowing_at_this_x_eV": 1.5, "bowing_with_spin_orbit_eV": 1.72, "end_members_gaps_in_this_structure_eV": {"InP": 1.42, "InSb": 0.37}, "mixing_energy_meV_per_atom": 15.8, "interaction_parameter_eV_per_shared_site": 0.321, "formation_energy_eV_per_atom": -0.32, "density_g_per_cm3": 4.91, "volume_Å3_per_atom": 26.37, "volume_above_vegards_law_percent": -0.2, "mean_nearest_neighbour_distances_Å": {"In–P": 2.56, "In–Sb": 2.76}}, "ground_state": {"method": "r²SCAN+rVV10", "program": "dft", "energy_above_hull_meV_per_atom": 16}, "notes_on_the_results": {"notes": ["The gap with spin–orbit coupling is HSE06's, less the 0.07 eV that the coupling takes from r²SCAN+rVV10's gap in this cell.", "The structure is the supercell's average, in InP's symmetry, and the atoms lie up to 0.29 Å from its sites. A learned potential took the relaxation's first steps, and DFT finished it.", "The formation energy is relative to fcc In, black P (measured enthalpies start from red P or else from white P, which lies higher) and rhombohedral Sb."]}, "run_times": {"this_property": ["r²SCAN+rVV10 single point, 8 runs (2 atoms): from 2 s (9×9×9 k-mesh) to 20 s (360 k-points) on 4 vCPUs, summing to 50 s.", "r²SCAN+rVV10 relaxation, 2 runs (2 atoms, 4 steps): 5 s (6×6×6 k-mesh) and 20 s (11×11×11 k-mesh) on 4 vCPUs.", "r²SCAN+rVV10 relaxation (90 atoms, 2×2×2 k-mesh, 4 steps): 7.1 min on 16 vCPUs (AMD EPYC).", "r²SCAN+rVV10 single point with band energies, 7 runs (2 atoms): from 2 s (6×6×6 k-mesh, bands at 45 k-points) to 9 s (45 k-points, bands at 3 k-points) on 4 vCPUs, summing to 31 s.", "r²SCAN+rVV10 single point with band energies (90 atoms, 1 k-point, bands at 5 k-points): 3.0 min on 16 vCPUs (AMD EPYC).", "The learned potential PET-MAD, first guess at the structure, which DFT may not use (2 atoms): 13 s on 4 vCPUs (AMD EPYC).", "The learned potential PET-MAD, relaxations of the shaken end members, with the choice of their supercell (90 atoms): 76 s on 4 vCPUs (AMD EPYC).", "HSE06 single point with band energies, 4 runs (2 atoms, bands at 3 k-points): from 11 s (7×7×7 k-mesh) to 64 s (45 k-points) on 16 vCPUs, summing to 1.8 min.", "icet and the learned potential PET-MAD, search for a special quasirandom structure, and its relaxation to start DFT from (90 atoms): 65 s on 4 vCPUs (AMD EPYC).", "r²SCAN+rVV10+SOC single point with band energies, 2 runs (2 atoms, 45 k-points, bands at 3 k-points): 5 to 26 s each on 4 vCPUs.", "r²SCAN+rVV10+SOC single point with band energies (90 atoms, 1 k-point, bands at 1 k-point): 29 min on 16 vCPUs (AMD EPYC).", "HSE06 single point with unfolded bands (90 atoms, 1 k-point, bands at 2 k-points): 17 min on 16 vCPUs (AMD EPYC).", "Together these used 16 vCPU-hours.", "Its runs, timed or not, include those on its pure end members."]}}